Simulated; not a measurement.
{"material": "amorphous Hf₅₁Ti₄₉ oxide", "family": "amorphous high-κ oxides", "design": {"base": "Hf", "second": "Ti", "second_percent": 49, "third": null, "third_percent": 0, "fourth": null, "fourth_percent": 0, "nitrogen": 0}, "nominal_atomic_percent": {"Hf": 17.0, "O": 66.67, "Ti": 16.33}, "method": "One cell of this glass, which learned potentials quenched from the melt and DFT then relaxed. One cell's values scatter about the glass's. Springs kept the hot anions from pairing. So fast a quench leaves more disorder than a real glass has, and the composition may really crystallise or unmix. VASP then calculated the cells in r²SCAN+rVV10 at one k-point, without spin. A cell counts as relaxed if no force is over 0.15 eV/Å. A learned potential proposes how the ions follow a strain or a field, and directions in which it slides are pinned. That can leave one cell's modulus a fifth too high. The moduli are Voigt's averages, an upper bound. Neighbours are counted within 1.32 times the cation's usual distance to its three nearest anions, and their means are over the cations. The mean bond length averages each kind of bond's median. The formation energy is from the elements' crystals and molecules, whose runs had their own cutoff and k-meshes, with no correction. The electrons' responses are plain r²SCAN's. The spectrum is of independent electrons on a finer mesh, with the empty bands raised by HSE06's shift. Tauc's line is fitted where α is 30,000 to 200,000 per cm, and no gap is given where it ends well below the cells' lowest transitions. The index is at 633 nm, from ε∞ in a finite field, with that spectrum's dispersion.", "check_against_measurements": {"summary": "Against measurements on dense films and bulk glasses of oxides and oxynitrides, this method's mean error, and its root-mean-square error in a change, were: density 1% low and 5% (45 cases); Young's modulus 18% low and 21% (29 cases); index 1% high and 3% (34 cases); dielectric constant κ 3% low and 37% (76 cases); Tauc gap 13% low and 23% (31 cases, and 1 with no value). Over amorphous materials of all sorts, they were 1% high and 2% for 50 bond lengths, and 1% high and 13% for 53 coordination numbers. No formation energy or thermal conductivity was compared.", "properties": {"density": {"bar": "met", "least_change_taken_as_resolved": "12%"}, "Young's modulus": {"bar": "missed, with an error in a change of 21% (23% among films), against a bar of 11% and 64% for predicting no change", "least_change_taken_as_resolved": "26%"}, "refractive index": {"bar": "missed, with an error in a change of 4.1% among films, against a bar of 3.5% and 19% for predicting no change", "least_change_taken_as_resolved": "7%"}, "dielectric constant κ": {"bar": "missed, with an error in a change of 37% (45% among films), against a bar of 15% and 90% for predicting no change", "least_change_taken_as_resolved": "57%"}, "Tauc gap": {"bar": "missed, with an error in a change of 23%, against a bar of 9% and 39% for predicting no change", "least_change_taken_as_resolved": "26%"}, "mean bond length": {"bar": "missed, with an error in a change of 2.7% among films, against a bar of 2% and 22% for predicting no change", "least_change_taken_as_resolved": "4%"}, "mean coordination number": {"bar": "missed, with an error in a change of 13% (15% among films), against a bar of 10% and 69% for predicting no change", "least_change_taken_as_resolved": "17%"}}}, "atoms_in_the_cell": {"Hf": 17, "O": 66, "Ti": 16}, "density_g_per_cm3": 6.537, "youngs_modulus_gpa": 102.17, "mean_coordination": 5.788, "mean_bond_length_angstrom": 2.025, "formation_energy_ev_per_atom": -3.507, "bulk_modulus_gpa": 108.973, "shear_modulus_gpa": 38.017, "failures": [], "structure_from_the_learned_potential": {"cubic_cell_side_angstrom": 10.723, "positions_angstrom": {"Hf": [[9.156, 4.742, 2.624], [8.81, 7.738, 4.031], [9.85, 3.232, 5.361], [7.083, 0.873, 4.123], [8.476, 7.739, 7.226], [5.566, 8.53, 8.83], [1.161, 3.044, 8.588], [4.191, 2.463, 9.501], [4.897, 10.305, 0.949], [0.834, 5.771, 10.643], [2.692, 4.064, 5.865], [1.595, 0.732, 10.49], [0.695, 8.613, 8.245], [6.759, 4.184, 10.682], [1.586, 3.029, 2.348], [9.509, 0.131, 6.55], [8.191, 10.203, 9.691]], "O": [[7.218, 6.13, 0.001], [8.876, 6.156, 8.511], [10.417, 1.282, 5.108], [6.28, 10.282, 10.162], [5.827, 5.707, 4.502], [8.475, 3.459, 1.21], [0.698, 10.13, 1.146], [4.211, 8.048, 5.063], [3.05, 5.898, 6.827], [2.839, 6.339, 10.22], [8.003, 3.055, 9.497], [1.874, 9.762, 9.378], [3.193, 3.738, 8.043], [8.452, 6.627, 5.605], [1.588, 7.388, 1.591], [4.577, 3.638, 5.611], [3.65, 0.776, 0.125], [10.611, 7.272, 6.932], [1.384, 2.593, 6.595], [6.235, 2.663, 3.868], [7.916, 6.382, 2.704], [2.517, 5.583, 4.389], [3.301, 9.297, 1.887], [3.608, 2.844, 2.2], [0.774, 10.478, 6.881], [5.895, 10.492, 5.177], [2.278, 2.895, 10.394], [2.388, 8.472, 7.076], [3.162, 0.459, 5.948], [9.763, 3.555, 7.432], [4.662, 8.439, 10.67], [10.615, 3.939, 10.217], [8.812, 8.822, 0.547], [8.085, 1.693, 5.798], [6.05, 4.497, 1.944], [2.624, 1.305, 8.567], [0.368, 4.864, 5.789], [1.447, 4.928, 1.779], [5.693, 0.681, 2.425], [8.943, 0.682, 0.35], [9.535, 9.373, 8.188], [4.94, 4.433, 9.702], [0.382, 1.92, 1.211], [0.06, 1.496, 9.352], [8.777, 9.275, 5.59], [10.238, 8.921, 3.024], [8.248, 0.735, 8.094], [6.506, 8.282, 6.884], [1.665, 0.089, 3.633], [1.088, 5.201, 8.532], [8.302, 4.096, 4.355], [4.443, 6.748, 2.131], [8.452, 0.104, 2.945], [10.303, 6.285, 3.527], [5.671, 2.437, 0.364], [10.598, 3.535, 3.399], [9.717, 5.977, 0.839], [7.029, 4.007, 6.845], [0.084, 7.44, 9.786], [6.766, 8.229, 3.725], [5.738, 2.03, 8.25], [4.519, 9.947, 7.997], [7.561, 8.253, 9.145], [2.158, 2.666, 4.297], [4.921, 6.728, 8.418], [1.68, 7.963, 4.139]], "Ti": [[6.281, 4.058, 5.22], [10.382, 5.418, 7.381], [3.401, 7.552, 0.977], [6.071, 6.187, 2.843], [2.868, 10.436, 7.56], [9.614, 2.513, 10.721], [5.86, 8.728, 5.228], [7.388, 2.463, 7.799], [3.676, 5.537, 8.702], [1.483, 9.322, 2.725], [8.744, 6.987, 10.328], [1.35, 6.319, 3.198], [5.308, 2.634, 2.184], [9.559, 10.081, 1.696], [1.635, 1.119, 5.238], [2.726, 7.327, 5.654]]}}, "structure_relaxed_by_dft": {"cubic_cell_side_angstrom": 10.725, "positions_angstrom": {"Hf": [[9.169, 4.757, 2.627], [8.818, 7.753, 4.044], [9.849, 3.221, 5.359], [7.061, 0.853, 4.12], [8.477, 7.745, 7.231], [5.576, 8.545, 8.826], [1.146, 3.03, 8.578], [4.177, 2.466, 9.51], [4.894, 10.309, 0.936], [0.831, 5.766, 10.646], [2.697, 4.061, 5.864], [1.589, 0.727, 10.491], [0.695, 8.624, 8.245], [6.746, 4.184, 10.679], [1.586, 3.033, 2.337], [9.524, 0.133, 6.561], [8.197, 10.205, 9.691]], "O": [[7.218, 6.125, 0.02], [8.877, 6.158, 8.518], [10.433, 1.276, 5.119], [6.279, 10.282, 10.154], [5.859, 5.71, 4.477], [8.481, 3.465, 1.209], [0.692, 10.121, 1.137], [4.22, 8.014, 5.081], [3.02, 5.894, 6.836], [2.833, 6.331, 10.222], [7.986, 3.053, 9.502], [1.874, 9.758, 9.39], [3.183, 3.731, 8.044], [8.436, 6.631, 5.605], [1.593, 7.389, 1.592], [4.593, 3.663, 5.614], [3.647, 0.776, 0.111], [10.606, 7.275, 6.939], [1.378, 2.596, 6.582], [6.251, 2.659, 3.874], [7.926, 6.393, 2.714], [2.516, 5.58, 4.391], [3.298, 9.305, 1.872], [3.614, 2.867, 2.204], [0.781, 10.468, 6.901], [5.877, 10.496, 5.204], [2.266, 2.898, 10.409], [2.393, 8.481, 7.074], [3.163, 0.474, 5.954], [9.783, 3.538, 7.442], [4.644, 8.454, 10.654], [10.614, 3.928, 10.224], [8.797, 8.821, 0.551], [8.097, 1.675, 5.773], [6.064, 4.486, 1.941], [2.602, 1.317, 8.574], [0.368, 4.864, 5.794], [1.432, 4.932, 1.779], [5.695, 0.681, 2.422], [8.947, 0.679, 0.352], [9.536, 9.386, 8.203], [4.939, 4.431, 9.697], [0.381, 1.906, 1.219], [0.051, 1.481, 9.351], [8.817, 9.264, 5.604], [10.259, 8.918, 3.01], [8.24, 0.733, 8.09], [6.516, 8.315, 6.898], [1.67, 0.096, 3.616], [1.08, 5.191, 8.542], [8.315, 4.107, 4.356], [4.452, 6.759, 2.118], [8.451, 0.083, 2.956], [10.304, 6.293, 3.542], [5.664, 2.439, 0.365], [10.601, 3.537, 3.4], [9.722, 5.972, 0.839], [7.054, 3.993, 6.838], [0.078, 7.437, 9.785], [6.789, 8.273, 3.735], [5.724, 2.03, 8.244], [4.506, 9.957, 8.01], [7.571, 8.251, 9.151], [2.164, 2.672, 4.291], [4.91, 6.745, 8.428], [1.699, 7.974, 4.132]], "Ti": [[6.302, 4.064, 5.212], [10.386, 5.416, 7.386], [3.404, 7.556, 0.966], [6.088, 6.175, 2.814], [2.864, 10.456, 7.564], [9.601, 2.515, 0.011], [5.862, 8.729, 5.236], [7.379, 2.448, 7.806], [3.67, 5.537, 8.697], [1.491, 9.322, 2.7], [8.743, 6.993, 10.333], [1.349, 6.322, 3.205], [5.313, 2.63, 2.191], [9.555, 10.077, 1.697], [1.645, 1.119, 5.215], [2.716, 7.335, 5.664]]}}, "run_times": ["melt and quench on the learned potential PET-MAD-S 1.6 (with VASP's single points, to correct its pressure), 4 runs (99 atoms): 5,381 to 6,825 s each on 4 vCPUs (AMD EPYC, Intel Xeon).", "r²SCAN+rVV10 relaxation in VASP, 6 runs (99 to 102 atoms): 677 to 2,479 s each on 16 vCPUs (AMD EPYC).", "r²SCAN response to a field in VASP, 4 runs (99 to 102 atoms): 1,191 to 2,645 s each on 16 vCPUs (AMD EPYC, Intel Xeon).", "r²SCAN+rVV10 force constants in VASP, 4 runs (99 to 102 atoms): 736 to 1,477 s each on 16 vCPUs (AMD EPYC, Intel Xeon).", "r²SCAN+rVV10 elastic constants in VASP, 5 runs (99 to 102 atoms): 1,057 to 3,482 s each on 16 vCPUs (AMD EPYC, Intel Xeon).", "HSE06 levels in VASP, 4 runs (99 to 102 atoms): 212 to 363 s each on 16 vCPUs (AMD EPYC, Intel Xeon).", "r²SCAN optical spectrum in VASP, 4 runs (99 to 102 atoms): 498 to 847 s each on 16 vCPUs (AMD EPYC, Intel Xeon).", "r²SCAN+rVV10 elastic constants in VASP, with no result: 1,306 s on 16 vCPUs (AMD EPYC).", "melt and quench on the learned potential PET-MAD-S 1.6, 2 runs (102 atoms): 5,713 to 10,326 s each on 4 vCPUs (Intel Xeon)."]}